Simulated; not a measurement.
{"formula": "LaS2", "space_group": "Pnma", "property": "pair of antisites", "of": {"defect": "La and S on each other's sites", "ends_as": "another defect, in which an exchanged atom lies far from the site that it was given", "charge": 0}, "method": {"name": "r²SCAN supercell, relaxed in a fixed cell", "program": "dft", "known_error": "It wasn't checked against measurement; in our tests larger cells changed it by up to 0.52 eV, and may change it by more where the two atoms aren't neighbours or leave their sites."}, "notes": ["Two nearby atoms of unlike elements, from among La and S, were exchanged in a supercell of 96 atoms that repeats every 11.7 Å, and all atoms were relaxed in the fixed cell.", "Only the neutral defect was calculated, though in a crystal with a gap a charged one may cost less.", "An element's sites are numbered in the order in which the structure lists them."], "caution": "Some of these results are doubtful; see the notes after them.", "values": {"energy_to_exchange_two_nearby_atoms_eV": 6.24}, "structure": {"cell": {"a": 8.185, "b": 16.42, "c": 4.165}, "sites": [["La", "8d", 0.1301, 0.1116, 0.2161], ["S", "4c", 0.0995, 0.25, 0.6591], ["S", "4c", 0.3939, 0.25, 0.1432], ["S", "8d", 0.1255, 0.5672, 0.2378]], "relaxed_in": "r²SCAN", "starting_structure": "a calculated one from the Materials Project"}, "ground_state": {"method": "r²SCAN", "program": "dft", "energy_above_hull_meV_per_atom": 0, "magnetic_order": "none"}, "notes_on_the_results": {"notes": ["The cheapest pair that stays exchanged is La–S2 (4.97 Å), whose exchange takes 6.24 eV.", "The exchanged S ends 1.9 Å and the exchanged La ends 1.4 Å from the site that it was given, so the energy is that of what the swap turns into, and not of a plain pair of antisites. The distances that shorten by 0.4 Å or more, to under 3.6 Å, are 1 La–S from 3.14 to 2.62 Å, 1 La–S from 3.45 to 2.74 Å, 1 La–S from 4.65 to 2.77 Å, 1 La–S from 3.45 to 2.88 Å, 1 La–S from 4.16 to 2.89 Å, 1 S–S from 2.94 to 2.08 Å and 1 more, which may include new bonds. In all, 3 S and 1 La move by 0.7 to 1.9 Å.", "The crystal's gap in r²SCAN is 0.92 eV, and the swap leaves no level deep in it, and no free electrons or holes.", "A learned potential (PET-OMat) gave DFT its first guesses. It also pushed the atoms around this pair to look for other minima, and the lowest that it reached in that way led DFT to the same energy as another starting structure. Also relaxed: La–S2 (4.66 Å) from a pushed guess, 0.25 eV higher; La–S1 (5.17 Å) from its first guess, 0.35 eV higher; La–S1 (5.17 Å) from a pushed guess, 0.41 eV higher; La–S2 (4.66 Å) from its first guess, 0.65 eV higher; La–S1 (4.73 Å) from a pushed guess, 0.66 eV higher; La–S1 (5.14 Å) from a pushed guess, 0.68 eV higher; La–S1 (5.14 Å) from its first guess, 0.78 eV higher; La–S3 (5.02 Å), 6.06 eV higher. La–S3 (2.91 Å), La–S3 (3.04 Å), La–S1 (3.26 Å), La–S2 (3.04 Å), La–S2 (3.15 Å), La–S1 (2.94 Å), La–S3 (2.94 Å) and La–S3 (3.18 Å) don't count, since on relaxing one of the two atoms goes back to its own site. But the exchange of La–S1 (3.26 Å) then leaves another defect, with an atom of S 1.2 Å from the nearest S site. That takes only about 2.7 eV, on the relaxation's k-points and with no further check, so the crystal may disorder more easily than its swap suggests. Further pairs were relaxed only with that potential, which puts La–S3 (5.07 Å) and La–S3 (5.01 Å) higher, though it can misrank them, but can't rule out La–S3 (5.17 Å). The relaxation kept any symmetry that the pair has, which may be all that stops its atoms from going back.", "The remaining notes are on the crystal's structure and ground state.", "The crystal's relaxation began in space group Pna2_1 with 24 atoms in the primitive cell, and ended within 0.03 Å of the higher symmetry of space group Pnma.", "At its size, the gap in r²SCAN is typically 20 to 40% too narrow, by our tests, and can be under half the real one."]}, "run_times": {"this_property": ["The learned potential PET-OMat, relaxations of a supercell with an antisite pair, 2 runs (96 atoms): 80 s (8 defect positions) and 3.2 min (9 defect positions) on 16 vCPUs (AMD EPYC).", "r²SCAN relaxation in a fixed cell, 20 runs (96 atoms, 4 k-points): from 56 s (6 steps) to 9.4 min (28 steps) on 16 vCPUs (Intel Xeon), summing to 76 min.", "r²SCAN single point, 38 runs: from 26 s (24 atoms, 128 k-points) to 7.6 min (96 atoms, 4 k-points, spin-polarised) on 16 vCPUs (Intel Xeon), summing to 76 min.", "r²SCAN single point (24 atoms, 16 k-points): 20 s on 4 vCPUs (AMD EPYC).", "Together these used 42 vCPU-hours.", "Its runs, timed or not, include those on the perfect crystal."]}}